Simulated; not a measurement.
{"material": "amorphous SiO₂/largely crystalline HfO₂ with an oxide layer of 75% Ag and 25% Ti", "family": "dipole layers between amorphous silica and largely crystalline hafnia", "design": {"dopant": "Ag", "codopant": "Ti", "share": 25}, "added_cations_1e14_per_cm2": {"Ag": 5.44, "Ti": 1.81}, "method": "Learned potentials made this structure. NEP89 quenched the two films, and PET-MAD relaxed them, and then, with every mass set to 25 u, melted the middle of the stack at 5000 K, held it at 3200 K for 4.5 ps, cooled it to 1400 K in 9 ps and then to 100 K, and relaxed it. r²SCAN at 500 eV (PAW, Γ point, dipole correction) then relaxed it for up to 12 steps, towards 0.12 eV/Å. Atoms tagged 0 stayed where the potentials put them, and those tagged 2 moved as one body. The undoped stacks' and crystalline oxides' values were calculated beforehand in the DFT code, with the same PAW files. A threshold shift is the vacuum step of a blank, which is the same stack with a layer of HfO₂, less this stack's.", "check_against_measurements": "This method missed its check: for six elements, differences between mean shifts were 0.32 V off, where 0.25 was allowed and predicting no change gives 0.44. That supports a large change's direction, and not its size. The other quantities are unchecked. No measured shift was compared for Ag. Measured with Ti alone, in other stacks: about +0.25 V for 1 nm of its oxide (Maeng et al., Applied Physics Letters 96, 082905, 2010).", "limits": "There is no silicon channel, gate metal or fixed charge, and the layer was put at the interface by hand. The potentials have no explicit long-range electrostatics. PET-MAD's energies favour large dipoles more than r²SCAN's do, so it probably exaggerates differences between layers. The slab's free faces can set its gap. The melt's height is fixed by an assumed volume for each oxide, which the added thickness mostly repeats.", "note": "This is one small glass. Its step scatters from glass to glass by 0.6 to 1.2 V, depending on the layer, so only the mean of many is a prediction. A state's shares are as the DFT code divides it among the atoms, and another division would give other shares.", "zero_of_the_shifts": "The blank only adds HfO₂ to HfO₂, which should shift nothing, yet its vacuum step lies 0.26 ± 0.05 V from that of the stack with no layer, for an unknown cause. So the zero of these shifts is unsure by about that much, and those from the blank were mostly more negative than the measured ones.", "threshold_shift_of_all_cells_V": {"mean": -0.882, "standard_error": 0.079, "cells": 122, "mean_from_the_stack_with_no_layer": -0.603}, "r2SCAN": {"vacuum_step_hafnia_less_silica_eV": -0.04, "slab_gap_eV": 2.493, "highest_filled_state_shares": {"O": 0.5, "Si": 0.0, "Hf": 0.03, "Ag": 0.47, "Ti": 0.01}, "lowest_empty_state_shares": {"O": 0.37, "Si": 0.02, "Hf": 0.03, "Ag": 0.5, "Ti": 0.07}, "threshold_shift_V": -1.6, "largest_force_left_eV_per_angstrom": 0.106, "dopants": {"Ag": {"effective_coordination_number": 2.56, "oxygen_bond_angstrom": 2.245, "share_of_its_oxygens_on_Si": 0.36, "share_of_its_oxygens_on_Hf": 0.71}, "Ti": {"effective_coordination_number": 4.7, "oxygen_bond_angstrom": 1.886, "share_of_its_oxygens_on_Si": 0.1, "share_of_its_oxygens_on_Hf": 0.9}}, "Si_O_Si_bridges": 44, "oxygens_on_one_Si": 8, "O_O_bonds": 0}, "HSE06_on_that_structure": {"vacuum_step_hafnia_less_silica_eV": -0.081, "slab_gap_eV": 3.549}, "structure_from_the_learned_potentials": {"cell_angstrom": [10.5, 10.5, 29.0], "elements": "O O Si O Si O Si O O O O Si O Si O O Si O O O O O O Si O O O O Si O O O Si Si Si O O Si O O Si O Si O O Si Si O O Si O Si Si O Si Si O O O O O O O O O O O Si O O Si Si O O Hf Hf O O O Hf Hf O O O O Hf Hf O Hf O Hf Hf O O O O O O O Hf Hf O O O O O O O O O Hf Hf O O O Hf Hf O O Hf O Hf O O O O Hf O Hf Hf O Hf Hf O O O O O Hf O Hf O O O Ag O O O Ti O Ag Ag Ag O O Ti Ag O Ag", "tags": "000011001110110101010000001100001000010110110011101011110100011001001010111221221112122122212111212211112111122112121222212221112221122212121221111111111111111", "positions_angstrom": [[2.664, 7.051, 7.66], [5.564, 3.476, 8.132], [6.219, 0.589, 7.161], [2.446, 10.055, 9.071], [4.192, 3.689, 12.16], [5.586, 7.919, 12.108], [6.163, 3.412, 6.631], [1.375, 8.033, 5.627], [9.27, 9.338, 12.342], [6.213, 9.341, 9.904], [10.395, 7.03, 12.39], [8.824, 4.387, 7.449], [2.517, 3.808, 12.31], [5.267, 0.896, 12.257], [7.292, 1.156, 8.273], [1.102, 5.462, 10.739], [5.41, 6.345, 6.138], [4.239, 7.311, 9.904], [6.736, 7.254, 5.828], [0.173, 10.289, 10.274], [0.376, 8.959, 7.879], [8.032, 5.595, 8.129], [9.531, 3.603, 8.689], [0.558, 3.048, 8.711], [3.46, 4.846, 8.71], [6.916, 9.828, 6.427], [6.391, 0.242, 13.245], [8.244, 0.458, 10.576], [0.179, 8.973, 6.28], [4.008, 6.889, 5.443], [3.392, 2.081, 8.732], [5.607, 4.732, 5.814], [1.138, 4.008, 11.442], [7.649, 8.38, 6.619], [3.836, 6.4, 8.587], [9.908, 4.815, 6.308], [5.872, 1.86, 6.164], [9.556, 0.114, 11.402], [5.21, 6.528, 7.736], [1.239, 7.973, 10.199], [9.773, 2.592, 13.3], [7.77, 8.082, 8.229], [5.694, 7.89, 10.502], [9.436, 6.84, 9.924], [9.162, 8.438, 5.981], [3.307, 0.58, 8.109], [8.024, 6.806, 9.16], [10.05, 1.344, 12.294], [8.253, 2.737, 13.815], [0.934, 4.253, 6.203], [4.657, 2.285, 12.818], [4.21, 3.451, 8.995], [6.858, 0.381, 9.805], [4.139, 10.252, 12.484], [1.015, 9.344, 9.299], [10.086, 8.336, 13.324], [0.987, 2.714, 5.581], [4.519, 3.633, 10.586], [1.383, 4.032, 7.732], [1.86, 5.415, 5.57], [4.829, 0.07, 7.857], [1.112, 2.948, 10.217], [5.772, 1.193, 10.716], [2.594, 0.757, 6.654], [7.766, 3.491, 6.649], [5.149, 4.835, 17.661], [0.278, 0.039, 5.774], [2.464, 6.873, 6.04], [9.277, 8.04, 14.662], [0.528, 1.597, 7.963], [0.247, 6.822, 10.837], [1.073, 1.298, 6.433], [1.743, 1.504, 18.646], [2.367, 4.175, 19.422], [8.972, 5.273, 19.422], [2.472, 8.723, 23.136], [1.001, 8.726, 21.742], [1.693, 9.009, 18.855], [8.972, 8.734, 21.535], [2.473, 1.721, 23.135], [8.668, 8.524, 19.395], [7.328, 9.289, 18.03], [4.884, 6.998, 19.948], [1.326, 10.474, 23.556], [10.155, 3.46, 19.904], [2.472, 5.219, 23.133], [10.389, 3.472, 22.02], [1.564, 10.317, 16.217], [7.726, 5.224, 23.12], [3.77, 6.972, 23.506], [5.135, 6.973, 22.03], [0.693, 0.048, 18.056], [3.769, 10.472, 23.511], [4.843, 4.817, 13.083], [9.803, 1.902, 17.603], [7.178, 3.243, 16.458], [8.972, 1.723, 21.538], [10.416, 5.292, 17.968], [1.004, 5.222, 21.737], [5.133, 10.473, 22.033], [0.912, 7.096, 18.053], [9.748, 0.004, 19.661], [5.016, 1.794, 17.392], [2.005, 3.792, 16.558], [3.718, 8.727, 21.55], [7.761, 6.801, 19.106], [2.756, 6.714, 18.621], [10.493, 2.412, 14.751], [7.771, 3.761, 18.986], [6.248, 8.724, 21.737], [5.136, 3.472, 22.03], [8.691, 2.164, 15.778], [4.872, 10.208, 19.883], [6.25, 1.721, 21.743], [3.714, 8.473, 14.639], [10.391, 6.973, 22.019], [3.65, 8.519, 19.368], [9.023, 6.976, 23.488], [6.58, 10.471, 23.555], [7.725, 8.724, 23.122], [8.976, 5.225, 21.535], [4.026, 5.168, 19.382], [1.325, 3.473, 23.557], [9.021, 10.476, 23.498], [3.722, 1.72, 21.549], [10.229, 7.103, 19.867], [8.8, 1.934, 19.434], [9.792, 8.573, 17.628], [7.727, 1.722, 23.126], [10.387, 10.476, 22.023], [3.77, 3.469, 23.506], [5.439, 9.029, 13.701], [8.223, 8.903, 16.133], [6.25, 5.224, 21.736], [6.581, 3.477, 23.551], [1.328, 6.97, 23.551], [1.45, 7.43, 16.145], [9.02, 3.475, 23.491], [5.672, 0.051, 18.151], [3.722, 5.219, 21.55], [1.124, 3.402, 18.218], [1.004, 1.724, 21.741], [6.582, 6.975, 23.55], [7.038, 1.375, 18.869], [3.91, 6.29, 14.322], [1.048, 8.96, 13.676], [6.481, 8.379, 15.33], [10.415, 3.86, 12.473], [2.012, 8.847, 15.25], [8.289, 0.264, 15.732], [2.132, 3.877, 14.533], [6.0, 3.997, 14.778], [3.037, 1.757, 16.399], [6.814, 6.752, 10.202], [5.194, 3.536, 19.839], [6.035, 3.242, 18.115], [5.429, 6.866, 16.789], [4.448, 9.007, 17.619], [2.675, 8.871, 11.743]]}, "structure_after_r2SCAN": {"cell_angstrom": [10.5, 10.5, 29.0], "elements": "O O Si O Si O Si O O O O Si O Si O O Si O O O O O O Si O O O O Si O O O Si Si Si O O Si O O Si O Si O O Si Si O O Si O Si Si O Si Si O O O O O O O O O O O Si O O Si Si O O Hf Hf O O O Hf Hf O O O O Hf Hf O Hf O Hf Hf O O O O O O O Hf Hf O O O O O O O O O Hf Hf O O O Hf Hf O O Hf O Hf O O O O Hf O Hf Hf O Hf Hf O O O O O Hf O Hf O O O Ag O O O Ti O Ag Ag Ag O O Ti Ag O Ag", "tags": "000011001110110101010000001100001000010110110011101011110100011001001010111221221112122122212111212211112111122112121222212221112221122212121221111111111111111", "positions_angstrom": [[2.664, 7.051, 7.66], [5.564, 3.476, 8.132], [6.219, 0.589, 7.161], [2.446, 10.055, 9.071], [4.239, 3.811, 12.129], [5.572, 7.989, 12.086], [6.163, 3.412, 6.631], [1.375, 8.033, 5.627], [9.286, 9.356, 12.252], [6.221, 9.377, 9.891], [10.442, 7.051, 12.38], [8.824, 4.387, 7.449], [2.558, 3.896, 12.245], [5.286, 1.025, 12.232], [7.292, 1.156, 8.273], [1.149, 5.519, 10.658], [5.41, 6.345, 6.138], [4.245, 7.336, 9.884], [6.736, 7.254, 5.828], [0.139, 10.359, 10.205], [0.376, 8.959, 7.879], [8.032, 5.595, 8.129], [9.531, 3.603, 8.689], [0.558, 3.048, 8.711], [3.46, 4.846, 8.71], [6.916, 9.828, 6.427], [6.426, 0.358, 13.18], [8.224, 0.539, 10.59], [0.179, 8.973, 6.28], [4.008, 6.889, 5.443], [3.392, 2.081, 8.732], [5.607, 4.732, 5.814], [1.19, 4.073, 11.372], [7.649, 8.38, 6.619], [3.836, 6.4, 8.587], [9.908, 4.815, 6.308], [5.872, 1.86, 6.164], [9.559, 0.176, 11.37], [5.21, 6.528, 7.736], [1.229, 8.033, 10.209], [9.804, 2.692, 13.196], [7.77, 8.082, 8.229], [5.697, 7.924, 10.488], [9.445, 6.846, 9.917], [9.162, 8.438, 5.981], [3.307, 0.58, 8.109], [8.028, 6.808, 9.164], [10.09, 1.394, 12.254], [8.287, 2.87, 13.684], [0.934, 4.253, 6.203], [4.711, 2.423, 12.811], [4.21, 3.451, 8.995], [6.851, 0.423, 9.808], [4.144, 10.399, 12.457], [1.002, 9.377, 9.295], [10.144, 8.404, 13.256], [0.987, 2.714, 5.581], [4.554, 3.67, 10.56], [1.383, 4.032, 7.732], [1.86, 5.415, 5.57], [4.829, 0.07, 7.857], [1.164, 2.972, 10.188], [5.752, 1.26, 10.668], [2.594, 0.757, 6.654], [7.766, 3.491, 6.649], [5.228, 5.084, 17.494], [0.278, 0.039, 5.774], [2.464, 6.873, 6.04], [9.373, 8.164, 14.62], [0.528, 1.597, 7.963], [0.266, 6.855, 10.818], [1.073, 1.298, 6.433], [1.872, 1.757, 18.417], [2.466, 4.439, 19.247], [9.077, 5.535, 19.243], [2.576, 8.996, 22.958], [1.106, 8.999, 21.565], [1.808, 9.281, 18.686], [9.077, 9.007, 21.358], [2.578, 1.994, 22.958], [8.774, 8.789, 19.245], [7.431, 9.566, 17.899], [4.997, 7.266, 19.764], [1.431, 10.747, 23.379], [10.263, 3.722, 19.723], [2.577, 5.492, 22.956], [10.494, 3.745, 21.843], [1.618, 10.544, 16.027], [7.831, 5.498, 22.942], [3.875, 7.245, 23.328], [5.24, 7.246, 21.852], [0.794, 0.303, 17.891], [3.874, 10.745, 23.333], [4.866, 5.016, 12.952], [9.896, 2.152, 17.45], [7.278, 3.526, 16.299], [9.077, 1.996, 21.36], [10.526, 5.557, 17.803], [1.109, 5.495, 21.56], [5.238, 10.746, 21.855], [1.016, 7.356, 17.906], [9.863, 0.276, 19.497], [5.102, 2.058, 17.206], [2.119, 4.06, 16.41], [3.823, 9.0, 21.372], [7.892, 7.069, 18.877], [2.856, 6.983, 18.465], [10.543, 2.583, 14.639], [7.868, 4.028, 18.83], [6.352, 8.998, 21.559], [5.241, 3.745, 21.852], [8.747, 2.376, 15.671], [4.98, 10.483, 19.71], [6.355, 1.994, 21.566], [3.771, 8.629, 14.556], [10.496, 7.247, 21.841], [3.764, 8.788, 19.198], [9.128, 7.25, 23.31], [6.684, 10.744, 23.377], [7.83, 8.998, 22.944], [9.08, 5.498, 21.357], [4.12, 5.437, 19.212], [1.43, 3.746, 23.379], [9.126, 10.749, 23.321], [3.827, 1.993, 21.372], [10.329, 7.369, 19.7], [8.887, 2.202, 19.277], [9.904, 8.847, 17.479], [7.832, 1.995, 22.948], [10.492, 10.749, 21.845], [3.875, 3.742, 23.328], [5.48, 9.151, 13.648], [8.315, 9.123, 16.037], [6.355, 5.498, 21.558], [6.685, 3.75, 23.373], [1.433, 7.244, 23.374], [1.518, 7.645, 15.982], [9.125, 3.748, 23.314], [5.76, 0.322, 17.983], [3.826, 5.492, 21.372], [1.226, 3.654, 18.059], [1.108, 1.998, 21.563], [6.686, 7.248, 23.372], [7.137, 1.657, 18.666], [3.904, 6.362, 14.411], [1.098, 9.091, 13.507], [6.579, 8.557, 15.233], [10.426, 3.945, 12.342], [2.063, 9.061, 15.096], [8.35, 0.469, 15.593], [2.172, 4.058, 14.412], [6.097, 4.292, 14.641], [3.162, 1.953, 16.141], [6.818, 6.78, 10.204], [5.295, 3.801, 19.664], [6.124, 3.492, 17.971], [5.612, 7.073, 16.678], [4.557, 9.276, 17.442], [2.746, 8.955, 11.706]]}, "run_times": ["melt and quench of 2 cells with the learned potential PET-MAD, 64 runs (159 atoms): 2,038 to 5,096 s each on 4 vCPUs (AMD EPYC, Intel Xeon).", "r²SCAN relaxation, 122 runs (159 atoms): 91 to 1,051 s each on 16 vCPUs (AMD EPYC, Intel Xeon).", "HSE06 single point, 4 runs (159 atoms): 439 to 852 s each on 16 vCPUs (AMD EPYC, Intel Xeon)."]}